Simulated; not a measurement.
{"formula": "C26H20B2Br2N4O4", "space_group": "P-1", "property": "refractive index and optical absorption", "method": {"name": "r²SCAN+rVV10 by independent particles, moved to HSE06's gap, without excitons, local fields, phonons or spin–orbit coupling", "program": "dft", "known_error": "In our tests on three crystals of molecules or rare-gas atoms the refractive index was 6 to 9% too high, partly because their relaxed cells are denser than the measured ones."}, "notes": ["Local fields, which are strong in a molecule or a molecular ion, would lower the index most along its bonds, and can halve the birefringence, though they hardly changed a carbonate's.", "The onsets rest on HSE06's gap, which is too narrow in such crystals, and leave out excitons, which lower a real edge and so take back much of that error, or reverse it. In our two tests, that gap lay 0.3 and 0.4 eV above the measured edge of absorption.", "Coordinates of k are in the reciprocal axes of the conventional cell."], "caution": "Some of these results are doubtful; see the notes after them.", "structure": {"cell": {"a": 6.681, "b": 9.455, "c": 10.499, "alpha": 113.14, "beta": 92.11, "gamma": 98.19}, "sites": [["C", "2i", 0.0058, 0.1953, 0.12], ["C", "2i", 0.0512, 0.7324, 0.7473], ["C", "2i", 0.0788, 0.0282, 0.5572], ["C", "2i", 0.0874, 0.7728, 0.3207], ["C", "2i", 0.103, 0.6372, 0.201], ["C", "2i", 0.1367, 0.8418, 0.9929], ["C", "2i", 0.2446, 0.697, 0.7243], ["C", "2i", 0.2474, 0.831, 0.4353], ["C", "2i", 0.2689, 0.5662, 0.1932], ["C", "2i", 0.3331, 0.8072, 0.9756], ["C", "2i", 0.3833, 0.7347, 0.8395], ["C", "2i", 0.4167, 0.7531, 0.4233], ["C", "2i", 0.4273, 0.6255, 0.305], ["H", "2i", 0.0195, 0.4061, 0.8826], ["H", "2i", 0.0932, 0.8989, 0.097], ["H", "2i", 0.1571, 0.1685, 0.1037], ["H", "2i", 0.2829, 0.4634, 0.1014], ["H", "2i", 0.2859, 0.6419, 0.6195], ["H", "2i", 0.2534, 0.1952, 0.8283], ["H", "2i", 0.443, 0.0209, 0.6939], ["H", "2i", 0.4418, 0.4326, 0.7057], ["H", "2i", 0.4656, 0.2009, 0.4901], ["H", "2i", 0.4646, 0.2914, 0.1779], ["B", "2i", 0.4893, 0.8494, 0.1056], ["O", "2i", 0.3424, 0.221, 0.9137], ["O", "2i", 0.4474, 0.9521, 0.2311], ["N", "2i", 0.071, 0.1548, 0.6735], ["N", "2i", 0.2396, 0.9566, 0.5504], ["Br", "2i", 0.146, 0.3225, 0.4078]], "relaxed_in": "r²SCAN+rVV10", "starting_structure": "a measured one from the Crystallography Open Database"}, "values": {"refractive_index_at_long_wavelengths": 1.96, "electronic_permittivity": 3.84, "refractive_index_at_589_nm": 2.2, "refractive_index_at_589_nm_by_polarisation": {"at 40° from b": 1.6, "at 44° from c": 2.17, "at 48° from a": 2.69}, "birefringence_at_long_wavelengths": 0.695, "birefringence_at_589_nm": 1.096, "abbe_number": null, "onset_of_direct_absorption_at_1_per_μm_eV": 1.9, "onset_above_band_gap_eV": 0.04, "onset_of_direct_absorption_at_10_per_μm_eV": 2.86, "direct_absorption_at_589_nm_per_μm": 1.1, "efficiency_of_an_ideal_solar_cell_0.5_μm_thick_by_direct_absorption_percent": 21.8}, "ground_state": {"method": "r²SCAN+rVV10", "program": "dft", "energy_above_hull_meV_per_atom": 272, "magnetic_order": "none"}, "notes_on_the_results": {"notes": ["Every transition is moved up by 0.60 eV, which makes the least direct gap 1.86 eV, as in HSE06. That is also its band gap.", "The transition across r²SCAN+rVV10's least direct gap, at the zone-boundary point k = (0.5, 0, −0.5), is weak: its Kane energy 2|p|²/m is 0.04 eV, as a mean over polarisations. The first transition at that point whose mean Kane energy is 1 eV or more lies 1.01 eV higher.", "Some polarisation reaches 1 per μm at 1.86 eV, and at 2.37 eV all of them do, a spread of 0.50 eV. The first polarisation lies at 53° from a and the last at 36° from c, 89° apart.", "Up to 9 eV, the mean ε₂, smoothed by 0.1 eV, has peaks of 6.5 at 3.0 eV, 4.5 at 4.9 eV and 1.4 at 8.4 eV.", "Light of 589 nm lies above the direct gap, so the index there is the real part of a complex one, which we haven't tested and which can change fast with the wavelength. The mean index rises by 0.1176 from 656 to 486 nm, for an Abbe number of 10.2, which doesn't count, since the crystal absorbs at or near those wavelengths.", "Sunlight (AM1.5G) offers 18.0 mA/cm² above the band gap of 1.86 eV, of which a film 500 nm thick on a mirror, with no reflection at its front, absorbs 15.2. With only the radiative loss of a perfect absorber with that gap, a film's efficiency would be 21.8%.", "The remaining notes are on the crystal's structure and ground state.", "Its volume ends 8% smaller than in the measured structure from which it began. The calculation leaves out thermal and zero-point expansion.", "In our tests on crystals of molecules, so narrow a gap in r²SCAN+rVV10 was typically 25 to 40% narrower than HSE06's, which may itself be too narrow."]}, "run_times": {"this_property": ["HSE06 single point with band energies (58 atoms, 18 k-points, bands at 6 k-points): 52 s on 32 vCPUs (Intel Xeon).", "r²SCAN+rVV10 single point with independent-particle optics (58 atoms, 36 k-points, 18-point k-mesh for the optics, 237 bands, k·p interpolation between the k-points): 43 s on 16 vCPUs (AMD EPYC).", "r²SCAN+rVV10 single point with independent-particle optics (58 atoms, 36 k-points, 1 k-point for the optics, 70 empty bands): 35 s on 16 vCPUs (AMD EPYC).", "Together these used 49 vCPU-minutes."]}}